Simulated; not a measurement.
{"formula": "Ca3Mn2V3O12", "space_group": "Ia-3d", "property": "band gap", "method": {"name": "HSE06, without phonons or spin–orbit coupling", "program": "dft", "known_error": "In our tests HSE06 and r²SCAN disagreed on which magnets are half-metals, as on Co₂MnSi and Co₂FeSi, and we have no test of one spin's gap against measurement."}, "notes": ["HSE06 exaggerates a metal's splitting of the spins, and can make a half-metal of one that really has no such gap, or no moments.", "The calculation keeps the crystal's symmetry, so it could miss a gap that needs orbitals or charges to order, or atoms to pair.", "The remaining notes are on the crystal's structure and ground state.", "r²SCAN+U can choose the wrong magnetic order, or give one to a crystal that really has none."], "caution": "Some of these results are doubtful; see the notes after them.", "structure": {"cell": {"a": 12.525}, "sites": [["Ca", "24c", 0.125, 0, 0.25], ["Mn", "16a", 0, 0, 0], ["V", "24d", 0.375, 0, 0.25], ["O", "96h", 0.0359, 0.0549, 0.6574]], "relaxed_in": "r²SCAN+U (U = 1.7 eV on Mn and 1 eV on V)", "starting_structure": "a guess, made by putting other elements into another crystal's structure, and relaxing or resizing it with learned potentials"}, "values": {"band_gap_eV": 0.0, "gap_of_one_spin_eV": 5.51, "sizes_of_the_largest_moments_within_atomic_spheres_μB": {"Mn": 4.14, "V": 0.41}}, "ground_state": {"method": "r²SCAN+U", "program": "dft", "energy_above_hull_meV_per_atom": 0, "band_gap_eV": 0.0, "magnetic_order": "ferromagnetic", "kind_of_order_is_decided_in_this_method": false}, "notes_on_the_results": {"notes": ["It is a half-metal in HSE06: the minority spin has a gap of 5.51 eV, with the Fermi level about 4.1 eV above the gap's lower edge.", "HSE06's state is the lower of two that were found with the d or f orbitals filled differently, by 11 meV per atom.", "In r²SCAN+U it is a half-metal too.", "The remaining notes are on the crystal's structure and ground state.", "The magnetic order is undecided, since a search that included doubled cells couldn't be completed, and an order in one may lie lower.", "The V ions lie on a symmetry axis and, by a rough count from the net moment, may have their d level partly filled. Uniform strains that split it led to no clearly lower state, but no run started from a Jahn–Teller distortion that alternates from ion to ion. So r²SCAN+U could have missed a gap that needs such a distortion, or an order of the orbitals or charges.", "The ground state's Fermi level lies about 0.2 eV above a gap of about 1.2 eV, with 4 electrons between them for every 80 atoms.", "The crystal comes out as a metal with its U, which suits insulators: a U favours moments, and an order of charges or orbitals that would open a gap can be missed."]}, "run_times": {"this_property": ["HSE06 single point with band energies, 2 runs (80 atoms, 2×2×2 k-mesh, bands at 2 k-points, spin-polarised): 16 to 17 min each on 32 vCPUs (Intel Xeon).", "PBEsol+U single point, 2 runs (80 atoms, 2×2×2 k-mesh, spin-polarised): 3.5 to 4.5 min each on 4 vCPUs (Intel Xeon).", "PBEsol+U search for the lowest filling of the orbitals (80 atoms, 2×2×2 k-mesh, spin-polarised, light settings): 27 min on 16 vCPUs (AMD EPYC).", "Together these used 25 vCPU-hours."]}}